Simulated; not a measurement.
{"formula": "LiCd2CrF8", "space_group": "Cmmm", "property": "effective masses", "method": {"name": "r²SCAN+U without spin–orbit coupling or phonons, as the bare bands' conductivity masses, averaged over each edge's carriers at 300 K", "program": "The DFT code and BoltzTraP2 26.3.1"}, "notes": ["A carrier's mass is the harmonic mean over directions.", "The distance to the next band is the least at one k-point, among the states within 0.1 eV of the edge.", "A density-of-states mass is that of one band with both spins which would hold as many carriers.", "The moments are held in their order, which a real crystal may have lost at 300 K. Another order, even of nearly the same energy, can halve or double a heavy mass.", "These masses can depend strongly on the U, and with the same U two codes differed by a quarter in one of our tests. Real carriers in such a crystal may hop as small polarons, which are left out.", "Coordinates of k are in the reciprocal axes of the conventional cell.", "The remaining notes are on the crystal's structure and ground state.", "In our tests on five chlorides and bromides, the gap in r²SCAN with a U was up to 1.5 eV too narrow. We have tested no fluoride, whose gap may be several eV too narrow.", "r²SCAN+U can choose the wrong magnetic order, or give one to a crystal that really has none."], "caution": "Some of these results are doubtful; see the notes after them.", "values": {"electron_mass_mₑ": 1.8, "electron_masses_by_direction_mₑ": {"along a": 0.95, "along b": 2.4, "along c": 4.4}, "electron_density_of_states_mass_mₑ": 1.3, "effective_density_of_conduction_states_at_300_K_per_cm3": 3.6e+19, "conduction_bottom_at": "zone-boundary point k = (0, 1, 0)", "distance_to_the_next_conduction_band_of_its_spin_eV": 0.49, "distance_to_the_conduction_bottom_of_the_other_spin_eV": 0.23, "hole_mass_mₑ": 12, "hole_masses_by_direction_mₑ": {"along a": 5.9, "along b": 24, "along c": 25}, "hole_density_of_states_mass_mₑ": 7.1, "effective_density_of_valence_states_at_300_K_per_cm3": 4.8e+20, "valence_top_at": "Γ", "distance_to_the_next_valence_band_of_its_spin_eV": 0.0, "distance_to_the_valence_top_of_the_other_spin_eV": 1.58}, "structure": {"cell": {"a": 6.697, "b": 6.961, "c": 6.739}, "sites": [["Li", "2a", 0, 0, 0], ["Cd", "4l", 0, 0.5, 0.2426], ["Cr", "2d", 0, 0, 0.5], ["F", "4g", 0.2822, 0, 0], ["F", "4h", 0.2861, 0, 0.5], ["F", "8n", 0, 0.1824, 0.2866]], "relaxed_in": "r²SCAN+U (U = 1 eV on Cr)", "starting_structure": "a calculated one from the Alexandria database"}, "ground_state": {"method": "r²SCAN+U", "program": "dft", "energy_above_hull_meV_per_atom": 48, "magnetic_order": "ferromagnetic", "kind_of_order_is_decided_in_this_method": false}, "notes_on_the_results": {"notes": ["The remaining notes are on the crystal's structure and ground state.", "The magnetic order is undecided, since the lowest states are too close to rank with confidence.", "The gap depends on the order: in r²SCAN+U and on the same k-points, another state, with opposed spins and no net moment, has a gap that is 0.07 eV wider."], "on_the_method": {"known_error": "We have no test on magnets or on bands as narrow as its holes', whose masses depend strongly on the functional and the U, and whose real carriers often hop as small polarons."}}, "run_times": {"this_property": ["r²SCAN+U single point with band energies, 5 runs (12 atoms, 256 k-points, spin-polarised): from 18 s (bands at 278 k-points) to 39 s (bands at 320 k-points) on 16 vCPUs (Intel Xeon), summing to 2.2 min.", "BoltzTraP2, band interpolation and Boltzmann transport (12 atoms, 6 bands, 457 irreducible k-points): 6 s on 4 vCPUs (Intel Xeon).", "Together these used 35 vCPU-minutes."]}}